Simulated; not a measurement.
{"formula": "CrGe2F6", "space_group": "C2/c", "property": "magnetic ordering temperature, exchange couplings and magnons", "method": {"name": "r²SCAN+U+rVV10 (U = 1 eV on Cr) fit to collinear orders' energies, with a classical Monte Carlo", "program": "The DFT code and UppASD 6.0.2", "known_error": "On oxides and fluorides with a U it was mostly too low, and came within a quarter of the measured ordering temperature for 7 of 9 in our first test but only 1 of 11 in a second, where it gave 0.1 to 2 times the measured one, and it was far too high for a ferromagnetic iodide."}, "notes": ["The couplings are from the energies of collinear orders, with the relaxed crystal held. 10 runs were made, in cells of up to 36 atoms. The k-meshes have 16 to 36 points.", "The magnons are from linear spin-wave theory without anisotropy.", "The Curie–Weiss temperature is much rougher than an ordering temperature, and can have the wrong sign where couplings compete.", "A coupling's neighbours are the number of such pairs that an atom of its first site has, on average.", "With the same couplings, quantum spins S would have mean-field and Curie–Weiss temperatures (S + 1)/S times as large as these classical ones.", "With a U the couplings and magnons may still be too strong. Classical spins order too low, which can hide that in the temperature.", "The remaining notes are on the crystal's structure and ground state.", "In our tests on five chlorides and bromides, the gap in r²SCAN with a U was up to 1.5 eV too narrow. We have tested no fluoride, whose gap may be several eV too narrow.", "r²SCAN+U+rVV10 can choose the wrong magnetic order, or give one to a crystal that really has none."], "caution": "Some of these results are doubtful; see the notes after them.", "structure": {"cell": {"a": 10.128, "b": 12.084, "c": 5.522, "beta": 119.03}, "sites": [["Cr", "4e", 0, 0.0907, 0.25], ["Ge", "8f", 0.175, 0.3829, 0.6702], ["F", "8f", 0.1126, 0.0788, 0.0401], ["F", "8f", 0.1415, 0.4806, 0.0147], ["F", "8f", 0.2066, 0.1424, 0.5223]], "relaxed_in": "r²SCAN+U+rVV10 (U = 1 eV on Cr)", "starting_structure": "a calculated one from the Alexandria database"}, "values": {"neel_temperature_K": 8.3, "mean_field_temperature_K": 21, "curie_weiss_temperature_K": 17, "model_keeps_the_order": true, "magnon_bandwidth_meV": 5.1, "fastest_magnon_speed_km_per_s": 0.34, "slowest_magnon_speed_km_per_s": 0.18, "mean_spins_with_what_they_induce_μB": {"Cr": 4.0}, "chief_couplings": [{"pair": "Cr–Cr", "distance_Å": 3.53, "neighbours": 2, "spins": "parallel", "J_meV": 2.42}, {"pair": "Cr–Cr", "distance_Å": 5.88, "neighbours": 2, "spins": "opposed", "J_meV": -0.27}]}, "ground_state": {"method": "r²SCAN+U+rVV10", "program": "dft", "energy_above_hull_meV_per_atom": 202, "magnetic_order": "antiferromagnetic"}, "notes_on_the_results": {"notes": ["They are fitted to E = −Σ J e·e over pairs of unit vectors, so a positive J favours parallel spins. There are 3 couplings, out to 5.9 Å, which take in those of longer bonds. Of the couplings, 1 is too small to tell from none, and taken as none. The fit misses the energies by 0.10 meV per spin, where those energies span 5.4 meV per spin. So large a misfit could hide weak couplings that matter, so the results are rough.", "All of one atom's couplings add up to: Cr +5.38 meV. In such a sum each counts as positive where it favours this order. In the model, parallel spins lie 0.54 meV per spin above this order, with the structure held.", "In the model this order is stable against every small turn, so no spiral, canting or other order lies lower.", "The remaining notes are on the crystal's structure and ground state.", "Another structure of this formula, one from Alexandria in space group P-1, lies 71 meV per atom below the crystal."]}, "run_times": {"this_property": ["r²SCAN+U+rVV10 single point, 10 runs (spin-polarised): from 9 s (18 atoms, 36 k-points) to 20 s (36 atoms, 18 k-points) on 16 vCPUs (AMD EPYC), summing to 2.7 min.", "UppASD, classical Heisenberg Monte Carlo temperature scan with the model's ground state and spin waves (4 spins and 8 couplings per cell, supercells of some thousands of spins): 23 s on 16 vCPUs (AMD EPYC).", "Together these used 49 vCPU-minutes."]}}